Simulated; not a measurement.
{"formula": "Nb6Mo5Fe", "space_group": "Immm", "property": "magnetic ground state among collinear orders", "method": {"name": "r²SCAN", "program": "dft", "known_error": "On metals of V to Ni other than oxides and halides in our tests, it told rightly whether a magnet has a net moment or is an antiferromagnet in 82 of 96, made strong magnets' net moments 14% too large on average, and gave moments to 13 of 22 that have no magnetic order. Its competing phases and elements may have used any of our builds. Put on one zero, their energies agreed within 0.13 meV per atom in nine of ten, but about one magnetic run in fifty ended in another state."}, "notes": ["The moments are spins alone, and a site's is that within a sphere whose radius is about 0.4 of its atom's shortest bond.", "A label such as Nb2 counts that element's sites, in the structure's order.", "r²SCAN puts the magnetic metals Cr, Fe and Co too low in energy beside many of their compounds, so one that has been made can seem unstable, most of all where that element is among its competing phases.", "Plain r²SCAN's moments in the antiferromagnetic metals that we tested were about right where the measured ones are large, but 1 to 2 μB too high where those are about 2 μB or less. Plain r²SCAN also gives moments, small or large, to many metals that have no magnetic order."], "caution": "Some of these results are doubtful; see the notes after them.", "structure": {"cell": {"a": 4.522, "b": 6.402, "c": 13.585}, "sites": [["Nb", "4g", 0, 0.2508, 0], ["Nb", "8l", 0, 0.2496, 0.3342], ["Mo", "2b", 0, 0.5, 0.5], ["Mo", "4i", 0, 0, 0.1668], ["Mo", "4j", 0.5, 0, 0.3356], ["Fe", "2c", 0.5, 0.5, 0]], "relaxed_in": "r²SCAN", "starting_structure": "a calculated one from the Alexandria database"}, "values": {"magnetic_order": "antiferromagnetic", "kind_of_order_is_decided_in_this_method": true, "net_moment_μB_per_formula_unit": 0.0, "site_moments_μB": {"Nb2": [0.06, -0.06], "Mo1": [0.05, -0.05], "Fe": [2.19, -2.19]}, "list_of_orders": [{"order": "the ground state's order (spins opposed in all of the Fe–Fe pairs at 4.53 Å, none at 6.39 Å and half at 7.84 Å)", "energy_meV_per_magnetic_atom": -1.9}, {"order": "parallel spins", "energy_meV_per_magnetic_atom": 0}, {"order": "spins opposed in half of the Fe–Fe pairs at 4.53 Å, none at 6.39 Å and 3/4 at 7.84 Å", "energy_meV_per_magnetic_atom": 2.8}, {"order": "spins opposed in all of the Fe–Fe pairs at 4.53 Å, all at 6.39 Å and half at 7.84 Å", "energy_meV_per_magnetic_atom": 32}]}, "ground_state": {"method": "r²SCAN", "program": "dft", "energy_above_hull_meV_per_atom": 36}, "notes_on_the_results": {"notes": ["By their coarse meshes of k-points, the list's energies can be several meV off.", "Spins are opposed in all of the Fe–Fe pairs at 4.52 Å and in none at 6.40 Å. The spins form alternating (101) layers, 4.3 Å apart.", "This is the lowest state found from 11 collinear starts. The list's distances and energies, per Fe, are from rougher runs with fewer k-points, on the structure relaxed from parallel spins. With the two compared states relaxed and with the full k-points, this state lies 4.2 meV per Fe below parallel spins. The list leaves out further states, from +32 up.", "By our own fit to the orders' energies, the couplings compete. So a non-collinear order, which this search leaves out, is likely to be lower."]}}